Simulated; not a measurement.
{"formula": "Cu2WS4", "space_group": "I-42m", "property": "shifts of the vibrations at Γ with pressure", "method": {"name": "harmonic modes at Γ, from force constants by displacements in r²SCAN+rVV10, in cells with 2% less and more volume, with the shape and atoms relaxed", "program": "The DFT code, with our own scripts for the modes and their slopes", "known_error": "In our tests on 14 insulators without moments, half of 62 measured slopes, all under 10 cm⁻¹ per GPa, were met within 0.4, and nine in ten within 1.1."}, "notes": ["A Grüneisen parameter is −d ln ν/d ln V, and a slope is that times the frequency over the bulk modulus, both at zero pressure and 0 K.", "In our tests, two codes' Grüneisen parameters differed by up to 0.15 for lines above 170 cm⁻¹, and mostly by up to 0.4 for those from 90 to 150, and none under 90 was compared. For a line near 90 cm⁻¹ that pressure softens fast, they were −5.9 and −4.4.", "Polar modes are taken at their transverse frequencies.", "The values leave out spin–orbit coupling.", "The remaining notes are on the crystal's structure and ground state.", "r²SCAN+rVV10 puts Cu's and Ag's filled d levels too high, so such a compound's gap is typically 0.6 to 1.1 eV too narrow, and can close."], "values": {"highest_mode_slope_cm-1_per_GPa": 2.6, "highest_mode_gruneisen_parameter": 0.14, "least_gruneisen_parameter_of_modes_from_50_cm-1": -0.2, "modes": [{"frequency_cm-1": 98, "symmetry": "A2", "allowed_in": "neither Raman nor infrared", "gruneisen_parameter": 0.3, "slope_cm-1_per_GPa": 1.1, "kinetic_energy_and_motion": "Cu 84%, S 16%"}, {"frequency_cm-1": 100, "symmetry": "E", "allowed_in": "Raman and infrared", "gruneisen_parameter": 0.1, "slope_cm-1_per_GPa": 0.5, "kinetic_energy_and_motion": "Cu 64%, S 27%"}, {"frequency_cm-1": 110, "symmetry": "B2", "allowed_in": "Raman and infrared", "gruneisen_parameter": -0.2, "slope_cm-1_per_GPa": -0.9, "kinetic_energy_and_motion": "W 41%, Cu 37%, S 23%"}, {"frequency_cm-1": 197, "symmetry": "E", "allowed_in": "Raman and infrared", "gruneisen_parameter": 0.64, "slope_cm-1_per_GPa": 5.1, "kinetic_energy_and_motion": "S 56%, W 24%, Cu 20%"}, {"frequency_cm-1": 201, "symmetry": "E", "allowed_in": "Raman and infrared", "gruneisen_parameter": 0.75, "slope_cm-1_per_GPa": 6.2, "kinetic_energy_and_motion": "Cu 68%, S 28%"}, {"frequency_cm-1": 217, "symmetry": "B2", "allowed_in": "Raman and infrared", "gruneisen_parameter": 0.41, "slope_cm-1_per_GPa": 3.6, "kinetic_energy_and_motion": "S 67%, Cu 33%; stretches Cu–S"}, {"frequency_cm-1": 232, "symmetry": "A1", "allowed_in": "Raman", "gruneisen_parameter": 0.31, "slope_cm-1_per_GPa": 2.9, "kinetic_energy_and_motion": "S 100%"}, {"frequency_cm-1": 260, "symmetry": "A2", "allowed_in": "neither Raman nor infrared", "gruneisen_parameter": 0.93, "slope_cm-1_per_GPa": 9.9, "kinetic_energy_and_motion": "S 84%, Cu 16%; stretches Cu–S"}, {"frequency_cm-1": 274, "symmetry": "E", "allowed_in": "Raman and infrared", "gruneisen_parameter": 0.51, "slope_cm-1_per_GPa": 5.7, "kinetic_energy_and_motion": "S 79%, Cu 17%; stretches Cu–S"}, {"frequency_cm-1": 297, "symmetry": "B1", "allowed_in": "Raman", "gruneisen_parameter": 0.31, "slope_cm-1_per_GPa": 3.8, "kinetic_energy_and_motion": "S 100%; stretches Cu–S"}, {"frequency_cm-1": 444, "symmetry": "E", "allowed_in": "Raman and infrared", "gruneisen_parameter": 0.16, "slope_cm-1_per_GPa": 2.8, "kinetic_energy_and_motion": "S 81%, W 17%; stretches W–S"}, {"frequency_cm-1": 446, "symmetry": "B2", "allowed_in": "Raman and infrared", "gruneisen_parameter": 0.11, "slope_cm-1_per_GPa": 2.0, "kinetic_energy_and_motion": "S 81%, W 17%; stretches W–S"}, {"frequency_cm-1": 462, "symmetry": "A1", "allowed_in": "Raman", "gruneisen_parameter": 0.14, "slope_cm-1_per_GPa": 2.6, "kinetic_energy_and_motion": "S 100%; stretches W–S"}], "bulk_modulus_GPa": 25, "percent_change_of_axes_for_1_percent_of_volume": {"a": 0.11, "c": 0.79}}, "structure": {"cell": {"a": 5.393, "c": 10.119}, "sites": [["Cu", "4c", 0, 0.5, 0], ["W", "2a", 0, 0, 0], ["S", "8i", 0.239, 0.239, 0.1274]], "relaxed_in": "r²SCAN+rVV10", "starting_structure": "a measured one from the Crystallography Open Database"}, "ground_state": {"method": "r²SCAN+rVV10", "program": "dft", "energy_above_hull_meV_per_atom": 39, "magnetic_order": "none"}, "notes_on_the_results": {"notes": ["A separate calculation of its harmonic spectrum, by frozen waves, found no imaginary mode at its own wavevectors."]}, "run_times": {"this_property": ["r²SCAN+rVV10 relaxation in a fixed cell, 5 runs (7 atoms, 245 k-points): from 10 s (1 step) to 18 s (3 steps) on 4 vCPUs (AMD EPYC), summing to 72 s.", "r²SCAN+rVV10 finite-difference Γ-point phonons with their ground state, 3 runs (7 atoms, 5×5×5 k-mesh): 25 to 28 s each on 16 vCPUs (AMD EPYC), summing to 78 s.", "Together these used 26 vCPU-minutes."]}}